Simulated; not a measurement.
{"formula": "Sr2BiCu3O6", "space_group": "P4/mmm", "property": "magnetic ground state among collinear orders", "method": {"name": "r²SCAN", "program": "dft", "known_error": "On insulators without a U in our tests, it told rightly whether a magnet has a net moment or is an antiferromagnet in 124 of 135, missed measured ordered moments by 0.4 μB on average, and gave an order to 9 of 22 that really have none. Its competing phases and elements may have used any of our builds. Put on one zero, their energies agreed within 0.13 meV per atom in nine of ten, but about one magnetic run in fifty ended in another state."}, "notes": ["The moments are spins alone, and a site's is that within a sphere whose radius is about 0.4 of its atom's shortest bond.", "A label such as Cu2 counts that element's sites, in the structure's order.", "The values with spin–orbit coupling rest on a further run, with no atom moved and the spins started along c. All the others leave it out.", "r²SCAN binds monovalent Cu in oxides too weakly against divalent Cu and the metal, by about 0.1 eV for each Cu atom in our test against measurement. So it makes Cu₂O unstable against CuO and Cu, though the real one is stable."], "caution": "Some of these results are doubtful; see the notes after them.", "structure": {"cell": {"a": 3.818, "c": 11.679}, "sites": [["Sr", "2g", 0, 0, 0.3051], ["Bi", "1a", 0, 0, 0], ["Cu", "1d", 0.5, 0.5, 0.5], ["Cu", "2h", 0.5, 0.5, 0.1517], ["O", "2h", 0.5, 0.5, 0.3464], ["O", "4i", 0, 0.5, 0.1363]], "relaxed_in": "r²SCAN", "starting_structure": "a calculated one from the Alexandria database"}, "values": {"magnetic_order": "antiferromagnetic", "kind_of_order_is_decided_in_this_method": true, "net_moment_μB_per_formula_unit": 0.0, "site_moments_μB": {"Cu2": [0.51, -0.51]}, "with_spin_orbit": {"sizes_of_spin_moments_μB": {"Cu": {"from": 0.0, "to": 0.51}}}, "without_it_on_the_same_k_points": {"sizes_of_spin_moments_μB": {"Cu": {"from": 0.0, "to": 0.51}}}, "list_of_orders": [{"order": "the ground state's order (spins opposed in all of the Cu2–Cu2 pairs at 3.56 Å, all at 3.81 Å and all at 8.15 Å)", "energy_meV_per_magnetic_atom": -64}, {"order": "spins opposed in all of the Cu2–Cu2 pairs at 3.56 Å, all at 3.81 Å and none at 8.15 Å", "energy_meV_per_magnetic_atom": -64}, {"order": "spins opposed in none of the Cu2–Cu2 pairs at 3.56 Å, all at 3.81 Å and none at 8.15 Å", "energy_meV_per_magnetic_atom": -54}, {"order": "spins opposed in none of the Cu2–Cu2 pairs at 3.56 Å, all at 3.81 Å and all at 8.15 Å", "energy_meV_per_magnetic_atom": -54}, {"order": "no moments", "energy_meV_per_magnetic_atom": 0}]}, "ground_state": {"method": "r²SCAN", "program": "dft", "energy_above_hull_meV_per_atom": 81}, "notes_on_the_results": {"notes": ["By their coarse meshes of k-points, the list's energies can be several meV off.", "Spins are opposed in all of the Cu2–Cu2 pairs at 3.54 Å and in all at 3.82 Å. The spins form (112) layers 1.0 to 1.5 Å apart, two up and two down. The pairs that O bridges at over 140° are Cu–O–Cu at 3.82 Å (169°), all opposed.", "This is the lowest state found from 12 collinear starts. The list's distances and energies, per magnetic atom, are from rougher runs with fewer k-points, on the structure relaxed from parallel spins. With the two compared states relaxed and with the full k-points, this state lies 66 meV per magnetic atom below the state without moments. In the list, the states at −54 and 0 are metals. The atoms that count as magnetic here are 2/3 of the Cu.", "Without a U, the gap in r²SCAN of a compound with moments on an open d shell can be several times too narrow."]}}